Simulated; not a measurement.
{"formula": "PdPt3In2Te6", "space_group": "P-3m1", "property": "orbital make-up of the electronic states", "method": {"name": "r²SCAN+rVV10, with Löwdin's projections of the states", "program": "our DFT code", "known_error": "In our tests on 61 crystals, our DFT code and VASP agreed within 0.05 eV on a centre and 1 point on a share nine times in ten, but another choice of orbitals often changes a share by 10 to 60% of itself, and typically moves a centre by 0.1 eV, or by 0.3 for an early metal's d and 0.7 for a metal's p."}, "notes": ["Our DFT code projects the states on free atoms' orbitals, made orthogonal by Löwdin's method, and our own script averages over energy, so counts and shares are approximate.", "A shell's centre is the mean energy of the middle 80% of its filled states, over all its element's atoms, and its marks are the means around their 10% and 90% points. Its count includes its share of the bonds, so a formally empty shell has one too.", "Energies are from the Fermi level, and states are counted down to −12 eV, or −17 for In 5s, In 5p, Te 5s and Te 5p. A shell may have gaps between its marks, so its centre is a mean and needn't be a level. Weight in a distant band can pull a mark far out, and the centre too.", "Densities of states are of both spins, and are converged to about 5%, except beside narrow peaks and in dips. Those at the Fermi level are averaged over about 0.1 eV, so beside a steep edge they take in its tail.", "The rest of the states lies in shells that aren't named, such as most elements' outer s, or in no orbital, as between the atoms. Most metals' empty p shells aren't projected on, so their neighbours' counts and shares take in part of that weight.", "These states are calculated without spin–orbit coupling, which would split In 5p, Pt 5d and Te 5p."], "structure": {"cell": {"a": 7.971, "c": 5.359}, "sites": [["Pd", "1a", 0, 0, 0], ["Pt", "3e", 0.5, 0, 0], ["In", "2d", "1/3", "2/3", 0.3034], ["Te", "6i", 0.1721, 0.8279, 0.7458]], "relaxed_in": "r²SCAN+rVV10", "starting_structure": "a calculated one from the Open Quantum Materials Database"}, "values": {"filled_shells": {"Pd 4d": {"electrons_per_atom": 9.1, "centre_eV": -3.7, "lower_mark_eV": -5.4, "upper_mark_eV": -2.2}, "Pt 5d": {"electrons_per_atom": 8.9, "centre_eV": -4.08, "lower_mark_eV": -5.8, "upper_mark_eV": -2.4}, "In 5s": {"electrons_per_atom": 1.5, "centre_eV": -5.09, "lower_mark_eV": -7.4, "upper_mark_eV": -1.1}, "In 5p": {"electrons_per_atom": 1.6, "centre_eV": null, "lower_mark_eV": null, "upper_mark_eV": -1.0}, "Te 5s": {"electrons_per_atom": 1.8, "centre_eV": -12.01, "lower_mark_eV": -13.2, "upper_mark_eV": -6.7}, "Te 5p": {"electrons_per_atom": 4.1, "centre_eV": -3.82, "lower_mark_eV": -6.5, "upper_mark_eV": -1.3}}, "states_at_the_fermi_level_per_eV_per_atom": 0.34, "mean_states_per_eV_per_atom_in_ranges_from_the_fermi_level": {"−1.5 to 0 eV": 0.34, "−0.3 to 0 eV": 0.19, "0 to 0.3 eV": 0.42, "0 to 1.5 eV": 0.46}, "shares_at_the_fermi_level_percent": {"Te 5p": 41, "In 5p": 20, "Pd 4d": 11, "Pt 5d": 11, "In 5s": 6, "Te 5s": 5, "the rest": 6}, "states_at_the_fermi_level_per_eV_per_atom_of_its_element": {"Pd 4d": 0.47, "Pt 5d": 0.15, "In 5s": 0.12, "In 5p": 0.42, "Te 5s": 0.032, "Te 5p": 0.28}}, "ground_state": {"method": "r²SCAN+rVV10", "program": "our DFT code", "energy_above_hull_meV_per_atom": 0, "magnetic_order": "none"}, "notes_on_the_results": {"notes": ["Part of In 5p lies far down, among the s bands, which pull its lower mark down to −12.1 eV, and can pull its centre too, which comes out at −4.50 eV, so neither is given as a value.", "Within 1.5 eV of the Fermi level the density of states, per eV and atom and averaged over about 0.1 eV, is highest (0.71) at −1.35 eV. Within 1.5 eV of the Fermi level it is lowest (0.14) at −0.25 eV."]}, "run_times": {"this_property": ["Our DFT code, r²SCAN+rVV10 single point with density of states (12 atoms, 175 k-points, 1,200-point k-mesh for the density of states): 32 s on 16 vCPUs (AMD EPYC)."]}}